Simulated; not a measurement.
{"formula": "SrRuIrP2", "space_group": "I-4m2", "property": "relaxed structure and formation energy", "method": {"name": "r²SCAN", "program": "our DFT code", "known_error": "On compounds other than oxides and halides in our tests, it missed measured formation enthalpies by 0.06 eV per atom and volumes by 1.6% on average. Its competing phases and elements may have used any of our builds. Put on one zero, their energies agreed within 0.13 meV per atom in nine of ten, but about one magnetic run in fifty ended in another state."}, "notes": ["A learned potential took the relaxation's first steps, and DFT finished it. No distortion of lower symmetry was looked for, except any that an order of spins or orbitals brings, so the crystal may be unstable against one.", "The values with spin–orbit coupling rest on a further run, with no atom moved. All the others leave it out. In our tests on six compounds, our DFT code and VASP differed by 0.01 eV per atom on average in the coupling's effect on the formation energy.", "The hull is built from a list of measured and predicted phases of these elements, in the same method. Most of those were relaxed by a learned potential and then loosely by DFT, which in a few left the potential's cell as it was.", "In our tests the cohesive energies of 22 transition metals missed by 0.4 eV per atom on average, and a compound carries its elements' errors in proportion.", "The states at the Fermi level are averaged over about 0.1 eV.", "Our list of phases has no other structure of this formula, so none was compared."], "structure": {"cell": {"a": 3.987, "c": 11.756}, "sites": [["Sr", "2a", 0, 0, 0], ["Ru", "2c", 0, 0.5, 0.25], ["Ir", "2d", 0, 0.5, 0.75], ["P", "4e", 0, 0, 0.3528]], "relaxed_in": "r²SCAN", "before_relaxation": {"source": "a calculated one from the Alexandria database", "space_group": "I-4m2", "cell": {"a": 4.017, "c": 11.706}, "sites": [["Sr", "2a", 0, 0, 0], ["Ru", "2c", 0, 0.5, 0.25], ["Ir", "2d", 0, 0.5, 0.75], ["P", "4e", 0, 0, 0.3547]]}}, "values": {"formation_energy_eV_per_atom": -1.025, "energy_above_hull_meV_per_atom": 17, "cohesive_energy_eV_per_atom": 5.42, "band_gap_eV": 0.0, "states_at_fermi_level_per_eV_per_atom": 0.3, "unenhanced_sommerfeld_coefficient_mJ_per_K2_per_mol_of_atoms": 0.7, "density_g_per_cm3": 7.87, "volume_Å3_per_atom": 18.68, "magnetic_order": "none", "formation_energy_with_spin_orbit_eV_per_atom": -1.013, "band_gap_with_spin_orbit_eV": 0.0, "states_at_fermi_level_with_spin_orbit_per_eV_per_atom": 0.29, "dimensions_of_bonding": 3, "is_polar": false, "nearest_neighbours_Å": {"Ir–P": 2.33, "Ru–P": 2.33, "Sr–P": 3.31}, "neighbours": {"Sr": "8 P at 3.31 Å [SrP₈ cube]", "Ru": "4 P at 2.33 Å and 4 Ir at 2.82 Å [RuP₄ tetrahedron, angles 106 to 118°]", "Ir": "4 P at 2.33 Å and 4 Ru at 2.82 Å [IrP₄ tetrahedron, angles 106 to 118°]", "P": "2 Ru at 2.33 Å, 2 Ir at 2.33 Å and 4 Sr at 3.31 Å"}, "shortest_distances_of_other_pairs_Å": {"Sr–Ru": 3.55, "Sr–Ir": 3.55, "Sr–Sr": 3.99, "Ru–Ru": 3.99, "Ir–Ir": 3.99}, "lowest_mixture_of_other_formulas": [{"formula": "SrIr2P2", "space_group": "P3_221", "share_of_atoms": 0.5, "formation_energy_eV_per_atom": -1.037, "structure_is_from": "the Materials Project"}, {"formula": "SrRu2P2", "space_group": "I4/mmm", "share_of_atoms": 0.5, "formation_energy_eV_per_atom": -1.045, "structure_is_from": "the Materials Project"}], "energy_above_that_mixture_meV_per_atom": 17}, "notes_on_the_results": {"notes": ["Through its 8 P, Sr shares faces with 4 Sr, edges with 4 Sr, 4 Ru and 4 Ir, and corners with 8 Ru and 8 Ir. Through its 4 P, Ru shares edges with 4 Sr and 4 Ir, and corners with 8 Sr and 4 Ru (Ru–P–Ru 118°). Through its 4 P, Ir shares edges with 4 Sr and 4 Ru, and corners with 8 Sr and 4 Ir (Ir–P–Ir 118°).", "The formation energy is relative to fcc Sr (ferromagnetic in r²SCAN, unlike the real metal; the moments lower that metal by about 8 meV per Sr atom), hcp Ru, fcc Ir and black P (measured enthalpies usually start from red P or else from white P, which lies higher).", "No lower state came from starting with parallel or opposed spins."]}, "run_times": {"relaxation_and_ground_state": ["The learned potential PET-MAD, first guess at the structure, which DFT may not use (5 atoms): 13 s on 4 vCPUs (AMD EPYC).", "Our DFT code, r²SCAN single point, 10 runs: from 5 s (5 atoms, 392 k-points, light settings) to 27 s (10 atoms, 200 k-points, spin-polarised, light settings) on 4 vCPUs (AMD EPYC), summing to 1.9 min.", "Our DFT code, r²SCAN single point (10 atoms, 288 k-points, spin-polarised, light settings): 21 s on 16 vCPUs (AMD EPYC).", "Our DFT code, r²SCAN relaxation (5 atoms, 400 k-points, 6 steps): 13 s on 4 vCPUs (AMD EPYC).", "Our DFT code, r²SCAN single point with band energies (5 atoms, 512 k-points, bands at 210 k-points): 15 s on 4 vCPUs (AMD EPYC).", "Our DFT code, r²SCAN single point with density of states (5 atoms, 243 k-points, 1,944-point k-mesh for the density of states): 11 s on 4 vCPUs (AMD EPYC).", "Our DFT code, r²SCAN+SOC single point with density of states (5 atoms, 243 k-points, 1,944-point k-mesh for the density of states): 13 s on 16 vCPUs (AMD EPYC).", "Together these used 20 vCPU-minutes."]}}